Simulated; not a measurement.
{"formula": "KSeCN", "space_group": "P2_1/c", "property": "effective masses", "method": {"name": "r²SCAN+rVV10 without spin–orbit coupling or phonons, as the bare bands' conductivity masses, averaged over each edge's carriers at 300 K", "program": "The DFT code and BoltzTraP2 26.3.1", "known_error": "We have no test on bands as narrow as its holes', whose masses depend strongly on the functional, and whose real carriers often hop as small polarons, while in our tests the electrons' masses of 12 semiconductors were 8% off HSE06's."}, "notes": ["A carrier's mass is the harmonic mean over directions.", "The distance to the next band is the least at one k-point, among the states within 0.1 eV of the edge.", "The remaining notes are on the crystal's structure and ground state.", "The gap in r²SCAN+rVV10 is typically 20 to 30% too narrow, by our tests."], "structure": {"cell": {"a": 4.46, "b": 7.535, "c": 11.351, "beta": 102.85}, "sites": [["K", "4e", 0.1232, 0.2003, 0.4039], ["C", "4e", 0.3447, 0.7153, 0.3807], ["N", "4e", 0.2536, 0.6673, 0.9312], ["Se", "4e", 0.4863, 0.5393, 0.3024]], "relaxed_in": "r²SCAN+rVV10", "starting_structure": "a calculated one from the Materials Project"}, "values": {"electron_mass_mₑ": 0.93, "electron_masses_by_direction_mₑ": {"at 10° from a": 0.78, "at 10° from the normal to the ab plane": 1.0, "along b": 1.0}, "electron_density_of_states_mass_mₑ": 0.84, "effective_density_of_conduction_states_at_300_K_per_cm3": 1.9e+19, "conduction_bottom_at": "Γ", "distance_to_the_next_conduction_band_eV": 0.07, "hole_mass_mₑ": 3.3, "hole_masses_by_direction_mₑ": {"along b": 1.4, "at 26° from a": 6.8, "at 16° from [101]": 20}, "hole_density_of_states_mass_mₑ": 4.6, "effective_density_of_valence_states_at_300_K_per_cm3": 2.5e+20, "valence_top_at": "Γ", "distance_to_the_next_valence_band_eV": 0.0}, "ground_state": {"method": "r²SCAN+rVV10", "program": "dft", "energy_above_hull_meV_per_atom": 153, "magnetic_order": "none"}, "run_times": {"this_property": ["r²SCAN+rVV10 single point with band energies, 5 runs (16 atoms, 30 k-points): from 7 s (bands at 50 k-points) to 22 s (bands at 320 k-points) on 16 vCPUs (AMD EPYC), summing to 79 s.", "r²SCAN+rVV10 single point with band energies (16 atoms, 30 k-points, bands at 10 k-points): 12 s on 4 vCPUs (AMD EPYC).", "BoltzTraP2, band interpolation and Boltzmann transport (16 atoms, 10 bands, 528 irreducible k-points): 18 s on 4 vCPUs (Intel Xeon).", "Together these used 23 vCPU-minutes."]}}